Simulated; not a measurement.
{"formula": "C7H5BrN2S", "space_group": "P-1", "property": "relaxed structure and formation energy", "method": {"name": "r²SCAN+rVV10", "program": "dft", "known_error": "On molecular and organic crystals with hydrogen in our tests, none with a Hubbard U, it put 14 formation energies 0.1 eV per atom below their measured enthalpies, and made volumes 5% too small, on average. Its competing phases and elements may have used any of our builds. Put on one zero, their energies agreed within 0.13 meV per atom in nine of ten, but about one magnetic run in fifty ended in another state."}, "notes": ["The hull is built from a list of measured and predicted phases of these elements, in the same method. Most of those were relaxed by a learned potential and then loosely by DFT, which in a few left the potential's cell as it was.", "The formation energy leaves out zero-point energy, which matters with so much hydrogen.", "The cohesive energy is relative to free atoms, and not to free molecules.", "An organic compound can lie far above the hull and still keep, since its bonds change only over high barriers.", "The groups are judged by their atoms' distances, and leave out bonds to metals.", "A label such as C1 counts that element's sites, in the structure's order.", "The formation energy is relative to graphite, H₂ molecules, N₂ molecules, orthorhombic S₈ and solid Br₂.", "Our list of phases has no other structure of this formula, so none was compared.", "In a crystal of molecules, the gap in r²SCAN+rVV10 was typically 35 to 45% narrower than by G₀W₀ in our tests."], "structure": {"cell": {"a": 6.904, "b": 6.922, "c": 8.781, "alpha": 94.34, "beta": 106.25, "gamma": 98.63}, "sites": [["C", "2i", 0.0741, 0.0451, 0.2754], ["C", "2i", 0.1389, 0.0056, 0.7413], ["C", "2i", 0.1355, 0.2947, 0.097], ["C", "2i", 0.1941, 0.192, 0.7086], ["C", "2i", 0.1769, 0.8947, 0.3223], ["C", "2i", 0.2741, 0.4654, 0.1211], ["C", "2i", 0.3254, 0.3568, 0.3492], ["H", "2i", 0.0185, 0.2166, -0.007], ["H", "2i", 0.2946, 0.5635, 0.0348], ["H", "2i", 0.344, 0.2706, 0.7132], ["H", "2i", 0.3373, 0.8913, 0.3393], ["H", "2i", 0.3833, 0.3379, 0.4738], ["N", "2i", 0.1697, 0.226, 0.2439], ["N", "2i", 0.3911, 0.5034, 0.2787], ["S", "2i", 0.0146, 0.6949, 0.3444], ["Br", "2i", 0.3246, 0.8314, 0.7971]], "relaxed_in": "r²SCAN+rVV10", "before_relaxation": {"source": "a measured one from the Crystallography Open Database", "space_group": "P-1", "cell": {"a": 6.969, "b": 7.073, "c": 9.075, "alpha": 92.83, "beta": 106.25, "gamma": 99.96}, "sites": [["C", "2i", 0.0838, 0.0433, 0.2728], ["C", "2i", 0.1262, 0.0051, 0.7396], ["C", "2i", 0.1566, 0.2951, 0.1032], ["C", "2i", 0.1801, 0.1872, 0.7049], ["C", "2i", 0.1818, 0.8976, 0.3169], ["C", "2i", 0.2909, 0.4639, 0.1271], ["C", "2i", 0.3299, 0.3546, 0.3463], ["H", "2i", 0.0648, 0.2383, 0.0097], ["H", "2i", 0.308, 0.5423, 0.0507], ["H", "2i", 0.312, 0.2435, 0.7073], ["H", "2i", 0.3203, 0.9036, 0.3312], ["H", "2i", 0.3774, 0.3411, 0.4509], ["N", "2i", 0.1818, 0.2244, 0.2427], ["N", "2i", 0.3979, 0.5026, 0.2798], ["S", "2i", 0.0194, 0.701, 0.343], ["Br", "2i", 0.3068, 0.8343, 0.795]]}}, "values": {"formation_energy_eV_per_atom": 0.093, "energy_above_hull_meV_per_atom": 355, "cohesive_energy_eV_per_atom": 4.89, "band_gap_eV": 3.75, "gap_is_direct": false, "least_direct_gap_eV": 3.79, "density_g_per_cm3": 1.93, "volume_Å3_per_atom": 12.35, "magnetic_order": "none", "covalent_groups_of_non_metals_per_formula_unit": {"C7H5BrN2S": 1}, "dimensions_of_bonding": 0, "is_polar": false, "nearest_neighbours_Å": {"C–H": 1.08, "C–N": 1.32, "C–C": 1.36, "C–S": 1.7, "C–Br": 1.88}, "neighbours": {"C1": "2 C at 1.37 and 1.42 Å and 1 N at 1.41 Å", "C2": "2 C at 1.36 and 1.42 Å (113° apart) and 1 Br at 1.88 Å", "C3 and C6": "1 H at 1.08 Å, 1 C at 1.37 Å and 1 N at 1.38 Å (C–C–N 106 to 110°)", "C4 and C5": "1 H at 1.08 Å, 1 C at 1.36 to 1.37 Å and 1 S at 1.70 to 1.71 Å (C–C–S 111°)", "C7": "1 H at 1.08 Å and 2 N at 1.32 and 1.36 Å (N–C–N 111°)", "H1, H2, H3, H4 and H5": "1 C at 1.08 Å", "N1": "3 C (1 at 1.36, 1 at 1.38 and 1 at 1.41 Å)", "N2": "2 C at 1.32 and 1.38 Å (106° apart)", "S": "2 C at 1.70 and 1.71 Å (93° apart)", "Br": "1 C at 1.88 Å"}, "lowest_mixture_of_other_formulas": [{"formula": "C", "share_of_atoms": 0.438}, {"formula": "NH4Br", "space_group": "P-43m", "share_of_atoms": 0.375, "formation_energy_eV_per_atom": -0.6, "structure_is_from": "the Materials Project"}, {"formula": "(NH4)2S5", "space_group": "P2_1/c", "share_of_atoms": 0.117, "formation_energy_eV_per_atom": -0.3, "structure_is_from": "the Materials Project"}, {"formula": "N2", "space_group": "P4_2/mnm", "share_of_atoms": 0.047, "formation_energy_eV_per_atom": -0.047, "structure_is_from": "the Materials Project"}, {"formula": "S", "share_of_atoms": 0.023}], "energy_above_that_mixture_meV_per_atom": 355}, "measured": ["Measured at 291 K: a = 6.969 Å, b = 7.073 Å, c = 9.075 Å, α = 92.83°, β = 106.25° and γ = 99.96° (Fu et al., CrystEngComm, 2011; COD 7215393). The relaxed volume is 6.0% smaller. In the measured cell, the relaxed fractional coordinates put every atom but H within 0.15 Å of its measured place, and every H within 0.33 Å. A measured place of H is often rough, above all where it was found with X-rays, which hardly see H and put it too near the atom that it is bonded to.", "Measured: volume 13.15 Å³/atom (291 K, diffraction).", "Measured: volume 12.48 Å³/atom (291 K, diffraction)."], "notes_on_the_results": {"notes": ["DFT reaches this structure both by itself and after a learned potential has taken the relaxation's first steps. No distortion of lower symmetry was looked for, except any that an order of spins or orbitals brings, so the crystal may be unstable against one.", "Its volume ends 6% smaller than in the measured structure from which it began. The calculation leaves out thermal and zero-point expansion.", "The strongest bonds, judged by their lengths, form separate C₇H₅N₂SBr groups, and the shortest contact between those is H–N at 2.20 Å. Between atoms other than H it is N–S at 3.26 Å.", "No moments survive from a start with parallel spins.", "The band gap is indirect, from a point near k = (−0.09, 0.3, 0.26) to a point near k = (0.25, 0.03, −0.48). The least direct gap lies at a point near k = (−0.24, 0.01, 0.5). Here k is in the reciprocal axes of the conventional cell."]}, "run_times": {"relaxation_and_ground_state": ["The learned potential PET-MAD, first guess at the structure, which DFT may not use (32 atoms): 27 s on 4 vCPUs (AMD EPYC).", "r²SCAN+rVV10 single point, 2 runs (32 atoms, 24 k-points, spin-polarised): 8 to 10 s each on 16 vCPUs (AMD EPYC).", "r²SCAN+rVV10 relaxation, 4 runs (32 atoms): from 13 s (18 k-points, 10 steps) to 23 s (24 k-points, 14 steps) on 16 vCPUs, summing to 68 s.", "r²SCAN+rVV10 single point with band energies, 3 runs (32 atoms, 30 k-points): from 7 s (bands at 15 k-points) to 17 s (bands at 106 k-points) on 16 vCPUs (AMD EPYC), summing to 38 s.", "Together these used 35 vCPU-minutes."]}}